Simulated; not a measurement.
{"formula": "BaLaMn2O5", "space_group": "P4/mmm", "property": "band gap", "method": {"name": "HSE06, without phonons or spin–orbit coupling", "program": "dft", "known_error": "In our tests HSE06 left no gap in two magnets that are measured to have one of about 1 eV or more."}, "notes": ["The calculation keeps the crystal's symmetry, so it could miss a gap that needs orbitals or charges to order, or atoms to pair.", "The remaining notes are on the crystal's structure and ground state.", "r²SCAN+U can choose the wrong magnetic order, or give one to a crystal that really has none."], "caution": "The crystal's structure or ground state is in some doubt; see the notes after the results.", "structure": {"cell": {"a": 4.002, "c": 7.776}, "sites": [["Ba", "1a", 0, 0, 0], ["La", "1b", 0, 0, 0.5], ["Mn", "2h", 0.5, 0.5, 0.2577], ["O", "1c", 0.5, 0.5, 0], ["O", "4i", 0, 0.5, 0.301]], "relaxed_in": "r²SCAN+U (U = 1.7 eV on Mn)", "starting_structure": "a calculated one from the Alexandria database"}, "values": {"band_gap_eV": 0.0, "sizes_of_the_largest_moments_within_atomic_spheres_μB": {"Mn": 3.69}}, "ground_state": {"method": "r²SCAN+U", "program": "dft", "energy_above_hull_meV_per_atom": 0, "band_gap_eV": 0.0, "magnetic_order": "antiferromagnetic", "kind_of_order_is_decided_in_this_method": false}, "notes_on_the_results": {"notes": ["The remaining notes are on the crystal's structure and ground state.", "The crystal comes out as a metal with its U, which suits insulators: a U favours moments, and an order of charges or orbitals that would open a gap can be missed."]}, "run_times": {"this_property": ["HSE06 single point with band energies, 2 runs (9 atoms, 128 k-points, bands at 2 k-points, spin-polarised): 57 to 63 s each on 16 vCPUs (AMD EPYC).", "PBEsol+U single point, 2 runs (9 atoms, 18 k-points, spin-polarised): 6 s each on 4 vCPUs (Intel Xeon).", "PBEsol+U search for the lowest filling of the orbitals (9 atoms, 18 k-points, spin-polarised, light settings): 5 s on 4 vCPUs (Intel Xeon).", "Together these used 33 vCPU-minutes."]}}